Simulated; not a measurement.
{"title": "First ligand exchange, on α-cristobalite SiO₂(101) with 4.9 single silanols per nm²: Mg(EtCp)₂ binds at O–H and loses EtCp as EtCpH", "sort": "first ligand exchange", "process": "Steps of this sort occur in a precursor's half-cycle of atomic layer deposition. These molecules and this surface are one of many combinations that were calculated for comparison, and need not be a working process.", "equation": "O–H* + Mg(EtCp)₂ → O–Mg(EtCp)* + EtCpH", "notation": "A star marks what is bound to the surface. EtCp is ethylcyclopentadienyl.", "surface": "α-cristobalite SiO₂(101) with 4.9 single silanols per nm²", "molecules": ["Mg(EtCp)₂, bis(ethylcyclopentadienyl)magnesium", "EtCpH, 1-ethylcyclopentadiene"], "series": [{"series": "on several surfaces: Mg(EtCp)₂ binds at X–H and loses EtCp as EtCpH", "what_changes": "the surface", "here": "α-cristobalite SiO₂(101) with 4.9 single silanols per nm²"}, {"series": "on α-cristobalite SiO₂(101) with 4.9 single silanols per nm²: M(EtCp)₂ binds at O–H and loses EtCp as EtCpH", "what_changes": "the central atom M", "here": "Mg"}, {"series": "on α-cristobalite SiO₂(101) with 4.9 single silanols per nm²: MgL₂ binds at O–H and loses L as HL", "what_changes": "the ligand L", "here": "EtCp"}], "method": {"slab": "The slab was cut from the bulk crystal, with two sheets of tetrahedra. Its lowest layers are held at the bulk's places, and their cut bonds are capped with H. Its top was annealed with the learned potential PET-MAD-S 1.6, and r²SCAN+rVV10 then chose among several forms. The cell has r²SCAN+rVV10's own lattice constants. For this record DFT relaxed all but the 40 held atoms of the slab's 112 (Si₃₂H₁₆O₆₄), in a periodic cell of 12.86 by 12.86 Å at 99° (1.63 nm²) that is 27.5 Å high. Any DFT that went into making the slab beforehand, as for its lattice constants, was done in our DFT code, another plane-wave PAW code.", "dft": "Plane-wave PAW DFT in VASP 6.6.1, with a cutoff of 500 eV, the Γ point alone, Gaussian smearing of 0.01 eV and a dipole correction. Each gas is one molecule in a box, at the same cutoff. The PAW datasets are VASP's C_GW_new, H_GW, Mg, O_GW_new and Si, whose projectors are applied in real space on slabs. Structures were converged on r²SCAN+rVV10's own forces, to 0.03 eV/Å unless a doubt says otherwise, by our optimiser, in which a learned potential only chooses the next point. Each energy is then a single point from a fresh start, with its total moment held at a whole number. Where a closed shell on a slab had orbitals that polarise easily, or a narrow gap, a start with opposed moments was tried too, and a triplet if that won, if the gap was narrow or, in r²SCAN+rVV10, if one atom had filled and empty levels close together. A molecule with a small gap was tried at other total moments. Other methods began from r²SCAN+rVV10's moments, and on a slab kept an open shell's total. The lowest state is given, and that search can miss a lower one. The values in HSE06-D3(BJ), rev-vdW-DF2 and RPBE are such single points on r²SCAN+rVV10's structures, and not those methods' own minima or saddles. RPBE has no dispersion term, so can put a state that dispersion binds, as it does a large adsorbed molecule, far too high. Short launches in RPBE start each run, seed its spins, and print the charges of r²SCAN+rVV10's orbitals, which they then hold still. Their energies and forces, of which VASP can warn, aren't used.", "search": "Paths were searched with the potential PET-MAD (PET-MAD-S 1.6, learned from r²SCAN without spin), with D3(BJ) added. From 16 choices of reacting atoms it relaxed 305 poses with the bonds half made, tried to climb from 39 of them to saddles, and drove the bonds from 20 other starts, and found 52 paths, repeats included. The choices were of these sorts: at an OH bonded to one Si, with that group's own hydrogen; at an OH bonded to one Si, with the proton of a neighbour, an OH bonded to one Si; at an OH bonded to one Si, with that group's own hydrogen, from a start that also touches an OH bonded to one Si. A second learned potential made 189 further searches for saddles and relaxed 200 poses of the adsorbed gas. The path that is given began as the second potential's proposal. 6 of the lowest paths were then tried in DFT. Each saddle has a negative curvature in DFT, and was followed down on both sides. A lower path, or another reaction altogether, may exist. Any barrier between the gas and the path's start wasn't searched for in DFT.", "clusters": "A value “on a cluster” is the slab's in HSE06-D3(BJ), plus the named method's less HSE06-D3(BJ)'s on C14H22MgOSi, which is cut from each structure around the reacting atoms, with H on its 3 cut bonds. A gas is its own cluster. Those runs are PySCF's, all-electron and scalar-relativistic (X2C), with density fitting and no counterpoise correction. The functionals are in x2c-TZVPPall with added diffuse functions, and the VV10 and rVV10 terms are evaluated on densities that were converged without them. Whatever the cluster leaves out, such as most of a molecule's binding by dispersion, stays the hybrid's. As a test of the cut, the change from r²SCAN+rVV10 to HSE06-D3(BJ) in the barrier differs by 0.01 eV between cluster and slab, or 3% of that value. In six other cases, ωB97M-V's values on a cluster lay a mean 0.07 eV (6%) from its values on the whole slab in our DFT code, mostly binding more, and 0.19 eV (25%) for one adsorption.", "zero_point_terms": "They are harmonic, from the vibrations of 16 atoms at and around the reacting bonds, with all the others held. Each is for r²SCAN+rVV10's own states, and needn't suit a method whose value is between others. None is given for a value whose free molecule isn't wholly among those atoms. DFT's are from central differences of 0.03 Å, which soften the turning of an X–H, so that a free H₂'s or HF's reads up to about 200i cm⁻¹. "}, "known_errors": ["This sort of step missed our check against measurements. Against 4 measured apparent activation energies, of silanes with silica's OH and of water with Al–CH₃, with zero-point terms added, r²SCAN+rVV10 was off by 0.27 eV on average (31% of their mean size), and too low in 2. On the same structures the error was 0.26 eV (30%) in HSE06-D3(BJ), 0.28 eV (33%) in rev-vdW-DF2, 0.48 eV (56%) in RPBE. Of 5 differences over 0.3 eV between those cases, r²SCAN+rVV10 had the right sign in 3, and was off by 0.45 eV (55%) on average. One reference was measured in supercritical CO₂, and one is our slope through two measured rates. No barrier of a metal precursor, or on a nitride, was checked. As a rough test of energies, one molecule's ligand exchanges in r²SCAN+rVV10 released this share of a whole cycle's measured heat, which includes the film's condensation: 72% for Al₂O₃. These checks, and any counts of repeated searches, are from calculations in our DFT code, another code. On our DFT code's structures for 81 cases, VASP's barriers and energies differed from that code's by a mean 0.016 eV in r²SCAN+rVV10 (1.4% of their mean size), by 0.009 eV or less in HSE06-D3(BJ) and RPBE (under 1%), and by 0.031 eV in rev-vdW-DF2 (3%). In the 38 quickest of 64 cases that were repeated whole, r²SCAN+rVV10's values differed by a median 0.013 eV (1%). But three of those searches ended with another path or site, and had values up to fourfold, or 1.5 eV, apart.", "In 97 random steps of this kind, searched with one potential, a second search with twice the tries found a path more than 0.1 eV lower, or one with no barrier, in 16, where barriers averaged 0.9 eV. Three slower ones hadn't ended, and neither search can find a mechanism that wasn't among its routes.", "In our DFT code, a finer k-mesh moved barriers and reaction energies by under 0.01 eV on average (under 1%), and by 0.17 eV at most.", "Energies are electronic ones, extrapolated to no smearing, with no zero-point, thermal or entropy terms and no spin–orbit coupling. They hold for this slab and coverage, and the slab's size wasn't varied for this case."], "doubts": ["Some of these results are doubtful; see the notes after them."], "reacting_bonds": {"site_and_mechanism": "at an OH bonded to one Si, with that group's own hydrogen", "bonds_to_form": ["H109–C114", "Mg113–O105"], "bonds_to_break": ["O105–H109"], "bonds_free_to_break_or_stay": ["Mg113–C114", "Mg113–C115", "Mg113–C118", "Mg113–C119", "Mg113–C120"]}, "outcome": "Two saddles were found on the path. The path's largest rise is from the path's end to the products apart.", "values": [{"quantity": "barrier", "definition": "The energy of saddle 2 less that of intermediate 1. It's the path's largest rise from a minimum to a later saddle. In RPBE, another of the path's saddles or minima gives a larger value, which is the one given.", "eV": {"r²SCAN+rVV10": 0.23, "HSE06-D3(BJ)": 0.31, "rev-vdW-DF2": 0.2, "RPBE": 0.58, "ωB97M-V on a cluster": 0.37}, "agreement": "The slab's 3 methods with dispersion span 0.11 eV, or 48% of r²SCAN+rVV10's value.", "zero_point_term_to_add_eV": {"r²SCAN+rVV10": -0.11}}, {"quantity": "saddle's energy from the gas", "definition": "The energy of saddle 1 less that of the reactants apart. It's negative where the saddle lies below the gas's level. In RPBE and ωB97M-V on a cluster, another of the path's saddles or minima gives a larger value, which is the one given.", "eV": {"r²SCAN+rVV10": -0.7, "HSE06-D3(BJ)": -0.79, "rev-vdW-DF2": -0.58, "RPBE": 0.85, "ωB97M-V on a cluster": -0.7}, "agreement": "The slab's 3 methods with dispersion agree on the sign, and span 0.21 eV, or 30% of r²SCAN+rVV10's value. RPBE, without dispersion, has the opposite sign to r²SCAN+rVV10."}, {"quantity": "reverse barrier", "definition": "The energy of saddle 1 less that of the path's end. It's the largest such rise on the way back from the path's end. In RPBE and ωB97M-V on a cluster, another of the path's saddles or minima gives a larger value, which is the one given.", "eV": {"r²SCAN+rVV10": 0.73, "HSE06-D3(BJ)": 0.66, "rev-vdW-DF2": 0.77, "RPBE": 0.75, "ωB97M-V on a cluster": 0.84}, "agreement": "The slab's 3 methods with dispersion span 0.11 eV, or 15% of r²SCAN+rVV10's value.", "zero_point_term_to_add_eV": {"r²SCAN+rVV10": -0.03}}, {"quantity": "largest rise", "definition": "Each method's own largest rise from one state to a later one, between the reactants and the products, among the states that it calculated. In r²SCAN+rVV10 it's from the path's end to the products apart.", "eV": {"r²SCAN+rVV10": 1.19, "HSE06-D3(BJ)": 1.1, "rev-vdW-DF2": 1.05, "RPBE": 0.85, "ωB97M-V on a cluster": 1.13}, "agreement": "The slab's 3 methods with dispersion span 0.14 eV, or 12% of r²SCAN+rVV10's value."}, {"quantity": "adsorption energy", "definition": "The energy of intermediate 1 less that of the reactants apart. It's negative where the gas binds, before it reacts. In that state a ligand has slipped on its centre (Mg113–C114, Mg113–C115 and Mg113–C120 parted). Only places near the reacting sites were searched.", "eV": {"r²SCAN+rVV10": -1.03, "HSE06-D3(BJ)": -1.09, "rev-vdW-DF2": -0.91, "RPBE": 0.61, "ωB97M-V on a cluster": -1.07}, "agreement": "The slab's 3 methods with dispersion agree on the sign, and span 0.18 eV, or 17% of r²SCAN+rVV10's value. RPBE, without dispersion, has the opposite sign to r²SCAN+rVV10."}, {"quantity": "reaction energy", "definition": "The energy of the products apart less that of the reactants apart. It's negative where the step releases energy. The surface after was relaxed from this path's end, and may not be in its lowest form.", "eV": {"r²SCAN+rVV10": -0.24, "HSE06-D3(BJ)": -0.35, "rev-vdW-DF2": -0.29, "RPBE": 0.15, "ωB97M-V on a cluster": -0.4}, "agreement": "The slab's 3 methods with dispersion agree on the sign, and span 0.11 eV, or 46% of r²SCAN+rVV10's value. RPBE, without dispersion, has the opposite sign to r²SCAN+rVV10."}, {"quantity": "reaction energy to the lowest product found", "definition": "The same equation's energy, to the lowest product of a separate search over sites and conformers, which a learned potential proposed and DFT relaxed. No path to that product was calculated. This case's series take this value. Its route or site, before it relaxed: at an OH bonded to one Si, with that group's own hydrogen, from a start that also touches an OH bonded to one Si. In it O98 is bonded to Si74 and Mg113; O105 is bonded to H109, Si81 and Mg113; Mg113 is bonded to O98, O105, C134, C136, C135, C130 and C131.", "eV": {"r²SCAN+rVV10": -1.02, "HSE06-D3(BJ)": -1.08, "rev-vdW-DF2": -1.04, "RPBE": -0.56}, "agreement": "The slab's 3 methods with dispersion agree on the sign, and span 0.06 eV, or 6% of r²SCAN+rVV10's value. RPBE, without dispersion, has the same sign as r²SCAN+rVV10."}, {"quantity": "reaction energy before anything leaves", "definition": "The energy of the path's end less that of the reactants apart.", "eV": {"r²SCAN+rVV10": -1.43, "HSE06-D3(BJ)": -1.44, "rev-vdW-DF2": -1.34, "RPBE": 0.11, "ωB97M-V on a cluster": -1.54}, "agreement": "The slab's 3 methods with dispersion agree on the sign, and span 0.10 eV, or 7% of r²SCAN+rVV10's value. RPBE, without dispersion, has the opposite sign to r²SCAN+rVV10."}, {"quantity": "desorption energy of what leaves", "definition": "The energy of the products apart less that of the path's end. It includes the surface's relaxation afterwards, and no barrier to it was searched for.", "eV": {"r²SCAN+rVV10": 1.19, "HSE06-D3(BJ)": 1.1, "rev-vdW-DF2": 1.05, "RPBE": 0.04, "ωB97M-V on a cluster": 1.13}, "agreement": "The slab's 3 methods with dispersion agree on the sign, and span 0.14 eV, or 12% of r²SCAN+rVV10's value. RPBE, without dispersion, has the same sign as r²SCAN+rVV10."}], "rate_constants": {"about": "log₁₀ of rates in s⁻¹ over one saddle at one site, by harmonic transition-state theory. Each takes its method's energies, and r²SCAN+rVV10's quantum vibrations of the atoms that the zero-point terms cover, with those under 50 cm⁻¹ raised to that. The spread is that of the methods with dispersion. It isn't the whole error, since tunnelling, other paths, anharmonic motion and the other atoms' entropy are left out. None is given where a barrier is too low for the theory, or from a molecule that the method binds by under 3kT. They haven't been checked against measurements, and aren't rates of growth or etching.", "tables": [{"of": "From intermediate 1 over saddle 2. The molecule can desorb instead, so this doesn't rank gases by how readily they react. In RPBE another saddle or minimum gives a larger rise, so there the step is probably slower. The products lie above this saddle, so the whole step can be far slower.", "rates": [{"celsius": 100, "log10_per_second": {"r²SCAN+rVV10": 11.0, "HSE06-D3(BJ)": 10.0, "rev-vdW-DF2": 11.4, "RPBE": null, "ωB97M-V on a cluster": 9.1}, "spread_in_decades": 2.3}, {"celsius": 200, "log10_per_second": {"r²SCAN+rVV10": 11.4, "HSE06-D3(BJ)": 10.6, "rev-vdW-DF2": 11.7, "RPBE": null, "ωB97M-V on a cluster": 9.9}, "spread_in_decades": 1.8}, {"celsius": 300, "log10_per_second": {"r²SCAN+rVV10": 11.6, "HSE06-D3(BJ)": 11.0, "rev-vdW-DF2": 11.9, "RPBE": null, "ωB97M-V on a cluster": 10.4}, "spread_in_decades": 1.5}, {"celsius": 400, "log10_per_second": {"r²SCAN+rVV10": 11.8, "HSE06-D3(BJ)": 11.2, "rev-vdW-DF2": 12.0, "RPBE": null, "ωB97M-V on a cluster": 10.8}, "spread_in_decades": 1.2}]}]}, "notes": ["HSE06-D3(BJ)'s exact exchange is on VASP's coarser grid (PRECFOCK = Fast). "], "states": {"about": "All of these are r²SCAN+rVV10's, unless a key names another method. An atom's number is its place in the cell, and a bonded neighbour is any atom within about 1.3 times the sum of the covalent radii, which at a saddle can be a mere contact. Energies count from the surface before the step, with any arriving gas far away. An imaginary wavenumber is from DFT's curvature along a direction that the optimiser's model gave, so its size is roughly a lower limit. Stiff vibrations are the harmonic ones above 1300 cm⁻¹, of the atoms around the reacting bonds alone. A slab's gap and edges are those of the whole thin slab at its k-points, surface states and underside included, so they aren't the material's own. Where a molecule has no bound empty level, its LUMO is a state of its box. The dipole is the whole cell's, and is positive where its positive end is on top. Bader's charges are from VASP's smooth valence density, in basins that critic2 found, and in tests lay up to 0.23 e from those of our DFT code (about 6% of Si's, and 10% of H's). Bader's charges are left out where their basins were doubtful, and on a slab with covalent bonds between like atoms, where their signs can mislead. Hirshfeld's are on another scale, and are usually several times smaller. ", "in_order": [{"state": "the surface before the step", "is": "a minimum", "lengths_Å": {"O105–H109": 0.96}, "stiff_vibrations_per_cm": [3773], "bonded_neighbours_Å": {"O105": "H109 0.96, Si81 1.63", "H109": "O105 0.96"}, "bader_charges_e": {"O105": -1.49, "H109": 0.69}, "hirshfeld_charges_e": {"O105": -0.28, "H109": 0.17}, "gap_eV": {"r²SCAN+rVV10": 6.71, "HSE06-D3(BJ)": 7.75}, "band_edges_from_the_vacuum_eV": {"r²SCAN+rVV10": {"highest_filled": -8.31, "lowest_empty": -1.6}, "HSE06-D3(BJ)": {"highest_filled": -9.2, "lowest_empty": -1.44}}, "dipole_e_Å": -0.1}, {"state": "the arriving gas", "is": "a molecule of MgC₁₄H₁₈", "lengths_Å": {"Mg113–C114": 2.32, "Mg113–C115": 2.33, "Mg113–C118": 2.31, "Mg113–C119": 2.31, "Mg113–C120": 2.31}, "bonded_neighbours_Å": {"Mg113": "10 C at 2.31 to 2.33", "C114": "H121 1.08, C120 1.42, C115 1.42, Mg113 2.32", "C115": "C114 1.42, C118 1.42, C116 1.50, Mg113 2.33", "C118": "H127 1.08, C119 1.42, C115 1.42, Mg113 2.31", "C119": "H128 1.08, C120 1.42, C118 1.42, Mg113 2.31", "C120": "H129 1.08, C119 1.42, C114 1.42, Mg113 2.31"}, "hirshfeld_charges_e": {"Mg113": 0.46, "C114": -0.1, "C115": -0.04, "C118": -0.1, "C119": -0.1, "C120": -0.1}, "homo_lumo_gap_eV": {"r²SCAN+rVV10": 4.95, "HSE06-D3(BJ)": 5.12}}, {"state": "the adsorbed complex", "is": "a minimum off the path, the lowest that was found with the gas whole, which may lie at another site", "energy_eV": -0.89, "lengths_Å": {"Mg113–C114": 2.31, "Mg113–C115": 2.34, "Mg113–C118": 2.31, "Mg113–C119": 2.3, "Mg113–C120": 2.3, "C134–H104": 2.23, "C135–H104": 2.4}, "bonded_neighbours_Å": {"H104": "O100 0.97", "Mg113": "10 C at 2.30 to 2.34", "C114": "H121 1.08, C120 1.42, C115 1.42, Mg113 2.31", "C115": "C118 1.42, C114 1.42, C116 1.50, Mg113 2.34", "C118": "H127 1.08, C115 1.42, C119 1.42, Mg113 2.31", "C119": "H128 1.08, C120 1.42, C118 1.42, Mg113 2.30", "C120": "H129 1.08, C119 1.42, C114 1.42, Mg113 2.30", "C134": "H143 1.08, C135 1.43, C131 1.43, Mg113 2.30", "C135": "H144 1.08, C136 1.42, C134 1.43, Mg113 2.31"}, "hirshfeld_charges_e": {"H104": 0.13, "Mg113": 0.47, "C114": -0.1, "C115": -0.03, "C118": -0.1, "C119": -0.1, "C120": -0.1, "C134": -0.1, "C135": -0.09}, "gap_eV": {"r²SCAN+rVV10": 4.02, "HSE06-D3(BJ)": 4.59}, "dipole_e_Å": 0.18}, {"state": "the path's start", "is": "a minimum", "energy_eV": -0.84, "lengths_Å": {"H109–C114": 3.77, "Mg113–O105": 4.28, "O105–H109": 0.97, "Mg113–C114": 2.32, "Mg113–C115": 2.34, "Mg113–C118": 2.32, "Mg113–C119": 2.31, "Mg113–C120": 2.31}}, {"state": "saddle 1", "is": "a saddle", "energy_eV": -0.7, "lengths_Å": {"H109–C114": 2.69, "Mg113–O105": 2.97, "O105–H109": 0.96, "Mg113–C114": 2.35, "Mg113–C115": 2.36, "Mg113–C118": 2.34, "Mg113–C119": 2.35, "Mg113–C120": 2.35}, "angles_deg": {"O105–H109–C114": 102, "Mg113–C114–H109": 83, "H109–O105–Mg113": 105, "C114–Mg113–O105": 69, "C115–Mg113–O105": 74, "C118–Mg113–O105": 108, "C119–Mg113–O105": 126, "C120–Mg113–O105": 100}, "bonded_neighbours_Å": {"O105": "H109 0.96, Si81 1.62", "H109": "O105 0.96", "Mg113": "10 C at 2.34 to 2.38", "C114": "H121 1.08, C120 1.42, C115 1.42, Mg113 2.35", "C115": "C118 1.42, C114 1.42, C116 1.50, Mg113 2.36", "C118": "H127 1.08, C119 1.42, C115 1.42, Mg113 2.34", "C119": "H128 1.08, C120 1.41, C118 1.42, Mg113 2.35", "C120": "H129 1.08, C119 1.41, C114 1.42, Mg113 2.35"}, "hirshfeld_charges_e": {"O105": -0.25, "H109": 0.16, "Mg113": 0.48, "C114": -0.11, "C115": -0.04, "C118": -0.1, "C119": -0.1, "C120": -0.1}, "gap_eV": {"r²SCAN+rVV10": 3.7, "HSE06-D3(BJ)": 4.27}, "dipole_e_Å": -0.05}, {"state": "intermediate 1", "is": "a minimum", "energy_eV": -1.03, "lengths_Å": {"H109–C114": 2.06, "Mg113–O105": 2.06, "O105–H109": 0.99, "Mg113–C114": 3.32, "Mg113–C115": 2.91, "Mg113–C118": 2.26, "Mg113–C119": 2.36, "Mg113–C120": 3.04}, "bonded_neighbours_Å": {"O105": "H109 0.99, Si81 1.65, Mg113 2.06", "H109": "O105 0.99", "Mg113": "O105 2.06, C118 2.26, C134 2.33, C135 2.33, C119 2.36, C136 2.37, C131 2.37, C130 2.38", "C114": "H121 1.08, C115 1.41, C120 1.42", "C115": "C114 1.41, C118 1.41, C116 1.50", "C118": "H127 1.09, C115 1.41, C119 1.43, Mg113 2.26", "C119": "H128 1.08, C120 1.41, C118 1.43, Mg113 2.36", "C120": "H129 1.09, C119 1.41, C114 1.42"}, "hirshfeld_charges_e": {"O105": -0.24, "H109": 0.14, "Mg113": 0.47, "C114": -0.1, "C115": -0.02, "C118": -0.12, "C119": -0.11, "C120": -0.09}, "gap_eV": {"r²SCAN+rVV10": 3.74, "HSE06-D3(BJ)": 4.37}, "dipole_e_Å": -0.09}, {"state": "saddle 2", "is": "a saddle", "energy_eV": -0.8, "lengths_Å": {"H109–C114": 1.4, "Mg113–O105": 1.98, "O105–H109": 1.26, "Mg113–C114": 3.11, "Mg113–C115": 2.85, "Mg113–C118": 2.35, "Mg113–C119": 2.42, "Mg113–C120": 2.92}, "angles_deg": {"O105–H109–C114": 162, "Mg113–C114–H109": 48, "H109–O105–Mg113": 93, "C114–Mg113–O105": 57, "C115–Mg113–O105": 71, "C118–Mg113–O105": 99, "C119–Mg113–O105": 102, "C120–Mg113–O105": 75}, "imaginary_wavenumber_per_cm": 1055, "bonded_neighbours_Å": {"O105": "H109 1.26, Si81 1.61, Mg113 1.98", "H109": "O105 1.26, C114 1.40", "Mg113": "O105 1.98, C134 2.32, C135 2.34, C131 2.35, C118 2.35, C130 2.37, C136 2.37, C119 2.42", "C114": "H121 1.09, H109 1.40, C120 1.44, C115 1.44", "C115": "C118 1.39, C114 1.44, C116 1.49", "C118": "H127 1.08, C115 1.39, C119 1.44, Mg113 2.35", "C119": "H128 1.08, C120 1.39, C118 1.44, Mg113 2.42", "C120": "H129 1.08, C119 1.39, C114 1.44"}, "hirshfeld_charges_e": {"O105": -0.31, "H109": 0.08, "Mg113": 0.48, "C114": -0.1, "C115": 0.02, "C118": -0.1, "C119": -0.08, "C120": -0.06}, "gap_eV": {"r²SCAN+rVV10": 4.17, "HSE06-D3(BJ)": 4.79}, "dipole_e_Å": 0.21}, {"state": "the path's end", "is": "a minimum", "energy_eV": -1.43, "lengths_Å": {"H109–C114": 1.09, "Mg113–O105": 1.89, "O105–H109": 2.51, "Mg113–C114": 3.27, "Mg113–C115": 2.86, "Mg113–C118": 2.45, "Mg113–C119": 2.58, "Mg113–C120": 3.03}, "bonded_neighbours_Å": {"O105": "Si81 1.59, Mg113 1.89", "H109": "C114 1.09", "Mg113": "O105 1.89, C130 2.35, C135 2.35, C136 2.35, C134 2.36, C131 2.36, C118 2.45, C119 2.58", "C114": "H109 1.09, H121 1.10, C120 1.49, C115 1.50", "C115": "C118 1.36, C116 1.49, C114 1.50", "C118": "H127 1.08, C115 1.36, C119 1.47, Mg113 2.45", "C119": "H128 1.08, C120 1.35, C118 1.47, Mg113 2.58", "C120": "H129 1.08, C119 1.35, C114 1.49"}, "hirshfeld_charges_e": {"O105": -0.41, "H109": 0.05, "Mg113": 0.48, "C114": -0.06, "C115": 0.04, "C118": -0.07, "C119": -0.05, "C120": -0.02}, "gap_eV": {"r²SCAN+rVV10": 3.25, "HSE06-D3(BJ)": 4.05}, "dipole_e_Å": 0.63}, {"state": "the surface after the step", "is": "a minimum", "lengths_Å": {"Mg113–O105": 1.85}, "bonded_neighbours_Å": {"O105": "Si81 1.59, Mg113 1.85", "Mg113": "O105 1.85, C130 2.25, C136 2.27, C131 2.27, C134 2.28, C135 2.29"}, "hirshfeld_charges_e": {"O105": -0.43, "Mg113": 0.61}, "gap_eV": {"r²SCAN+rVV10": 4.56, "HSE06-D3(BJ)": 5.05}, "band_edges_from_the_vacuum_eV": {"r²SCAN+rVV10": {"highest_filled": -5.99, "lowest_empty": -1.43}, "HSE06-D3(BJ)": {"highest_filled": -6.43, "lowest_empty": -1.38}}, "dipole_e_Å": 0.45}, {"state": "the leaving gas", "is": "a molecule of C₇H₁₀", "lengths_Å": {"H109–C114": 1.1}, "bonded_neighbours_Å": {"H109": "C114 1.10", "C114": "H121 1.10, H109 1.10, C120 1.50, C115 1.50", "C115": "C118 1.35, C116 1.49, C114 1.50", "C118": "H127 1.08, C115 1.35, C119 1.46", "C119": "H128 1.08, C120 1.35, C118 1.46", "C120": "H129 1.08, C119 1.35, C114 1.50"}, "hirshfeld_charges_e": {"H109": 0.05, "C114": -0.07, "C115": 0.0, "C118": -0.07, "C119": -0.06, "C120": -0.06}, "homo_lumo_gap_eV": {"r²SCAN+rVV10": 3.97, "HSE06-D3(BJ)": 4.78}}]}, "structures": {"about": "Positions in Å of the reacting groups and the atoms that hold them, with the vacuum along +z. The slab is periodic in its plane, so two bonded atoms may be printed a cell apart. The minima and saddles are r²SCAN+rVV10's.", "the path's start": "Si81 5.07 12.19 12.76; O105 4.94 11.47 14.20; H109 4.86 10.51 14.21; Mg113 4.35 14.55 17.12; C114 3.08 12.65 16.74; C115 4.10 12.28 17.67; C116 5.09 11.16 17.50; C117 4.40 9.79 17.47; C118 3.90 13.06 18.84; C119 2.76 13.88 18.65; C120 2.25 13.63 17.36; H121 2.97 12.25 15.74; H122 5.81 11.20 18.32; H123 5.66 11.29 16.58; H124 5.14 8.99 17.35; H125 3.84 9.62 18.39; H126 3.70 9.73 16.63; H127 4.50 12.99 19.74; H128 2.35 14.58 19.37; H129 1.40 14.12 16.90; C130 5.92 16.31 17.26; C131 6.28 15.53 16.13; C132 7.60 14.85 15.90; C133 7.58 13.34 16.11; C134 5.18 15.58 15.22; C135 4.17 16.41 15.78; C136 4.62 16.86 17.05; H137 6.55 16.49 18.12; H138 7.95 15.06 14.89; H139 8.34 15.30 16.58; H140 6.85 12.86 15.44; H141 7.31 13.09 17.14; H142 8.56 12.90 15.90; H143 5.12 15.07 14.27; H144 3.21 16.64 15.33; H145 4.09 17.51 17.72", "saddle 1": "Si81 5.11 12.25 12.77; O105 5.00 11.72 14.30; H109 4.52 10.90 14.47; Mg113 4.64 13.34 16.77; C114 3.40 11.34 16.87; C115 4.67 11.08 17.46; C116 5.66 10.03 17.05; C117 5.13 8.61 17.26; C118 4.77 11.90 18.61; C119 3.57 12.65 18.74; C120 2.73 12.31 17.66; H121 2.99 10.85 16.00; H122 6.58 10.17 17.63; H123 5.96 10.15 16.00; H124 5.87 7.86 16.98; H125 4.86 8.45 18.31; H126 4.24 8.44 16.66; H127 5.61 11.93 19.29; H128 3.35 13.38 19.52; H129 1.74 12.71 17.48; C130 5.93 15.24 17.36; C131 6.35 14.85 16.07; C132 7.73 14.38 15.70; C133 7.96 12.88 15.90; C134 5.22 15.00 15.21; C135 4.13 15.49 15.97; C136 4.58 15.65 17.31; H137 6.56 15.25 18.25; H138 7.94 14.63 14.66; H139 8.47 14.93 16.30; H140 7.28 12.29 15.28; H141 7.81 12.60 16.95; H142 8.98 12.60 15.63; H143 5.20 14.79 14.14; H144 3.15 15.73 15.60; H145 3.98 16.00 18.14", "saddle 2": "Si81 5.07 12.24 12.86; O105 4.84 11.84 14.41; H109 4.41 10.82 15.00; Mg113 4.76 12.95 16.04; C114 3.93 9.96 15.99; C115 5.12 10.22 16.78; C116 6.44 9.56 16.60; C117 6.43 8.08 17.01; C118 4.81 11.25 17.67; C119 3.42 11.59 17.52; C120 2.88 10.77 16.54; H121 3.78 9.04 15.43; H122 7.19 10.09 17.19; H123 6.76 9.65 15.56; H124 7.40 7.62 16.83; H125 6.19 7.98 18.08; H126 5.67 7.52 16.46; H127 5.49 11.67 18.40; H128 2.87 12.31 18.12; H129 1.83 10.74 16.26; C130 5.75 14.66 17.35; C131 6.30 14.73 16.04; C132 7.73 14.46 15.67; C133 8.14 12.99 15.80; C134 5.22 15.05 15.16; C135 4.03 15.17 15.93; C136 4.37 14.94 17.29; H137 6.32 14.46 18.25; H138 7.92 14.80 14.65; H139 8.39 15.07 16.32; H140 7.54 12.36 15.13; H141 7.99 12.64 16.83; H142 9.19 12.85 15.54; H143 5.27 15.10 14.08; H144 3.05 15.42 15.55; H145 3.69 14.98 18.13", "the path's end": "Si81 5.00 12.26 12.86; O105 4.65 11.76 14.32; H109 3.93 9.51 15.17; Mg113 4.68 12.71 15.95; C114 3.79 9.59 16.26; C115 5.02 10.06 16.97; C116 6.37 9.46 16.80; C117 6.41 7.95 17.07; C118 4.67 11.09 17.79; C119 3.24 11.38 17.62; C120 2.72 10.52 16.70; H121 3.55 8.56 16.59; H122 7.08 9.98 17.45; H123 6.71 9.65 15.77; H124 7.42 7.57 16.92; H125 6.11 7.73 18.10; H126 5.75 7.41 16.39; H127 5.33 11.59 18.49; H128 2.69 12.14 18.16; H129 1.70 10.47 16.37; C130 5.70 14.28 17.38; C131 6.22 14.51 16.07; C132 7.65 14.29 15.66; C133 8.08 12.82 15.70; C134 5.13 14.92 15.26; C135 3.95 14.95 16.05; C136 4.30 14.56 17.36; H137 6.28 14.00 18.25; H138 7.80 14.69 14.66; H139 8.31 14.87 16.32; H140 7.47 12.22 15.01; H141 7.97 12.41 16.71; H142 9.12 12.71 15.40; H143 5.16 15.09 14.19; H144 2.96 15.23 15.70; H145 3.64 14.52 18.22"}, "notes_on_the_results": {"doubts": ["This path's product lies 0.8 eV above the lowest that was found in r²SCAN+rVV10, so the rise to it is this path's alone, and the step's may be far lower."]}, "run_times": ["search for the step's paths with the learned potential PET-MAD and D3(BJ) (145 atoms): 8,661 s on 16 vCPUs (AMD EPYC).", "first guesses at the step's saddles with the learned potential PET-MAD and D3(BJ) (145 atoms): 580 s on 16 vCPUs (AMD EPYC).", "searches for saddles and their ends with a learned potential, and not DFT, 3 runs (145 atoms): 27 to 246 s each on one shared H100.", "relaxations with a learned potential, and not DFT, 2 runs (128 to 145 atoms): 53 to 60 s each on one shared H100.", "checks of the proposed structures with the learned potential PET-MAD and D3(BJ), 2 runs (145 atoms): 194 to 500 s each on 8 vCPUs (AMD EPYC, Intel Xeon).", "search for the lowest product with the learned potential PET-MAD and D3(BJ) (145 atoms): 906 s on 16 vCPUs (AMD EPYC).", "single points of a molecule or a capped cluster in HSE06-D3(BJ), ωB97M-V, r²SCAN+rVV10, in a triple-zeta basis, in PySCF, 3 runs (6 to 22 atoms): 34 to 165 s each on 8 vCPUs (AMD EPYC).", "single points of a molecule or a capped cluster in HSE06-D3(BJ), ωB97M-V, r²SCAN+rVV10, in a triple-zeta basis, in PySCF, 6 runs (33 to 39 atoms): 250 to 849 s each on 16 vCPUs (AMD EPYC, Intel Xeon)."]}